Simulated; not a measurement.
{"title": "A matched pair for the selective deposition of Mo: MoF₆, with no inhibitor, on Mo(110) and on fluorinated Si₃N₄", "precursor": "MoF₆ [molybdenum hexafluoride]", "co-reactant": "H₂ [hydrogen]", "series": ["Selective deposition: each precursor, with no inhibitor, on two surfaces. The first is bare Mo(110), and the second is amorphous Si₃N₄ with 4.3 F and 4.3 NH per nm²", "Selective deposition: MoF₆ [molybdenum hexafluoride], with no inhibitor, on two surfaces. The first is bare Mo(110), and the second is each member in turn"], "method": "Plane-wave PAW DFT, on periodic slabs. Learned potentials quenched any glass and proposed the poses and paths, and r²SCAN+rVV10 refined the lowest, so it gives the structures, bond lengths and charges. The other functionals' energies are single points on those structures, with hybrids only where the slab has a gap. A lower pose or path may exist, and only a few sorts of first reaction were searched.", "known_errors": "Such calculations failed our test of whether they predict a measured selectivity. A kinetic rule, which we fixed beforehand, turned their energies into a call of growth on one surface, on the other, or with no selectivity. It was right for 22 of 50 published cases (44%), where always saying “no selectivity” is right for 25. Of the 25 selective cases it got 6 and had 3 backwards, and it called 9 of the other 25 selective. Where all the functionals agreed it was right for 19 of 38. On 24 further cases it got 11, as does that same guess. This tests the slabs, the energies and that rule together, and says nothing of any one energy's accuracy. The simpler comparisons of rates that are given here weren't tested themselves, and neither they nor the methods' agreement should be read as a forecast of whether or where a film grows. Each surface is one small, ideal patch, which is taken to stay as it is. A rate is that of the most reactive site that was found, however scarce, so a face with few such sites can seem as reactive as one with many. Steps, grain boundaries, dirt, later reactions, the precursor's decomposition in the gas and the growth of nuclei are left out, so a ratio of first steps' rates isn't a film's selectivity. This method's transition states missed our check against measurements: r²SCAN+rVV10 put 18 of 19, mostly of small molecules on silicon and metals, lower against the gas than experiments do, and was off by 0.38 eV on average (76% of their mean size, or 3.7 decades in a rate at 250 °C), and rev-vdW-DF2 by 0.30 eV (59%). A second check judged r²SCAN+rVV10's mean errors by pass marks that we fixed beforehand. Its measurements are mostly of small molecules, and its desorptions mostly of weakly bound ones, near 200 K. The 55 free-energy barriers to desorption from metals were 22% off, mostly too high, which passes, but is no better than guessing one value for all (rev-vdW-DF2 was 30% off, mostly too low, and misses). Without Au and Ag r²SCAN+rVV10's error is 32%, which would miss. The 31 on bare oxides and graphite were 18% off, which passes (rev-vdW-DF2 was 29% off, and misses). The 20 prefactors of desorption were 1.5 decades off, mostly too high, which only just passes, but is no better than guessing one value for all. The 16 free-energy barriers to a first reaction on metals were 26% off, mostly too low, which misses (rev-vdW-DF2 was 26% off, mostly too low, and misses). The 14 free-energy barriers to a layer's decomposition on metals were 51% off, mostly too high, which misses, and is no better than guessing one value for all (rev-vdW-DF2 was 50% off, and misses). The worst was four times too high, in a perfect layer that left its fragments no free site, and 3 more layers gave no value. The 10 chances that a precursor reacts at a collision were 4.2 decades off, too high in 8, which misses, and is no better than guessing one value for all (rev-vdW-DF2 was 4.0 decades off, too high in 8, and misses). About half of those references are our estimates from the dose that saturates a face, whereas the calculation is for its best site. The 12 chances that H₂ or CH₄ reacts at a collision with a metal were 1.6 decades off, too high in 12, which passes (rev-vdW-DF2 was 1.0 decades off, too high in 10, and passes). The 43 full layers' densities were 27% off, which misses. On metals the outcome was right for 42 of 43 molecules that react on heating, and 18 of 27 that leave whole, which misses. Another 5 of its slowest cases hadn't ended. No rate was checked for a precursor of Mo, Ru or Hf, on a native oxide, or for any precursor on a layer. The fluorinated Si₃N₄ slab isn't in its lowest form. The values here count from the slab as it was prepared, unless they say otherwise.", "definitions": "Energies are electronic ones, in eV, with no zero-point term. A binding energy, a top and a reaction energy count from the surface and the molecule apart, and are negative where they lie lower. A reaction's top is its highest saddle, or what stands in for one, and its products may lie higher still. Its barrier is that top above the whole molecule's bound state, as it's given. No barrier was searched between that state and the gas or a path's start, so the desorption barrier is taken as the binding's size. A reaction's values are those of the site where its path was followed, and its product may lie lower at another. A table of the fastest reaction's rates takes each method's own fastest at each temperature. A star marks what is bound to the surface, and ·H a molecule or ligand that has taken up a hydrogen.", "rates": {"about": "Rates are by transition-state theory, from each named method's energies on r²SCAN+rVV10's structures, with a value for each temperature. The spread is the range of the methods' logarithms. rev-vdW-DF2 and optB88-vdW are close kin, so their agreement shows little. Gases are ideal, with their translation, rigid rotation, symmetry number and spin. Calculated vibrations are r²SCAN+rVV10's harmonic ones, of the whole molecule and of the surface's light atoms that it engages. A small imaginary one counts as real, and any under 50 cm⁻¹ is raised to that. Estimated vibrations come from a rule of ours, which turns a gas's rigid motions into soft vibrations and is fitted to calculated ones, so their prefactors are only typical ones. On 919 calculated states, most of them outside that fit, it misses the free energy's thermal part by 12% on average (about 13-fold in a rate at 280 °C), and by far more with bulky ligands, so it's shifted to match a like calculated state where there is one. Every site is taken to cover 0.2 nm², to match the calculated one, to ignore its neighbours and to trap each molecule that strikes it while it's empty. Desorption follows from that by detailed balance. “At once” marks a constant over kT/h, about 10¹³ s⁻¹, where this theory fails and no spread is given. A reaction's rate is how fast an unreacted site is converted for good, if that were its only reaction. A product can fall back until its by-product leaves, or until a further step uses it up, which is assumed to take a second. Only the time that a site spends unreacted is counted, so a rate can exceed that step's. A reaction with no barrier, whose product lies below the bound molecule, is taken straight from the gas, with no wait as that molecule, so its rate is an upper limit. An H atom that splits off an arriving molecule on a metal is assumed not to return. The rate includes the wait for a molecule, so it can't exceed the collisions, and methods that all reach that limit may still differ on the barrier. Tunnelling, other conformers and a weakly bound molecule's free gliding are left out, so the spread isn't the whole error. These are single steps on an ideal face, and not rates of growth.", "celsius": [250, 400, 550], "pressures_Pa": {"precursor": 10, "co-reactant": 100}}, "surfaces": {"Mo(110)": {"is": "bare Mo(110)", "work_function_eV": {"r²SCAN+rVV10": 4.74}}, "fluorinated Si₃N₄": {"is": "amorphous Si₃N₄ with 4.3 F and 4.3 NH per nm²", "note": "This is one patch of 1.2 nm² of one glass, whose sites differ from each other and from other patches'. Its top has tetrahedra that share an edge, which may be unusually reactive.", "slab's_band_edges_from_the_vacuum_eV": {"r²SCAN+rVV10": {"highest_filled": -6.24, "lowest_empty": -2.17}, "HSE06-D3(BJ)": {"highest_filled": -6.92, "lowest_empty": -1.94}}}}, "precursor_on_the_clean_surfaces": {"Mo(110)": {"cell": "1.12 nm², 64 atoms before the gas, 3×3 k-points and 570 eV", "whole_molecule": {"held_by": "4 bonds between its F and the face's Mo and 2 bonds between its Mo and the face's Mo", "shortest_distances_Å": {"its F to the face's Mo": 2.07, "its Mo to the face's Mo": 3.21}, "its_most_stretched_bond": "Mo–F, by 13%", "bader_charge_of_the_bound_molecule_e": -1.64, "binding_energy_eV": {"r²SCAN+rVV10": -3.39, "rev-vdW-DF2": -2.59, "optB88-vdW": -2.79, "spread": "0.80 eV (24%)"}, "vibrations": "calculated", "desorption": {"log10_prefactor_per_second_at_400_C": 15.7, "log10_rate_constant_per_second": {"r²SCAN+rVV10": [-15.9, -8.8, -4.3], "rev-vdW-DF2": [-8.1, -2.8, 0.6], "optB88-vdW": [-10.0, -4.3, -0.7], "spread": [7.8, 6.0, 4.9]}}}, "fastest_reaction_by_r²SCAN+rVV10_at_400_C": {"equation": "MoF₆ → MoF₄* + F* + F*", "doubts": ["Some of these results are doubtful; see the notes after them."], "sort": "a reaction in which its Mo–F bond parts", "bader_charge_of_the_gas's_atoms_at_its_end_e": -3.02, "reaction_energy_eV": {"r²SCAN+rVV10": -6.16, "rev-vdW-DF2": -5.26, "optB88-vdW": -5.4, "spread": "0.90 eV (15%)"}, "vibrations": "calculated", "notes_on_the_results": {"doubts": ["No barrier was found on the path to its product, so its rate is an upper limit.", "Its reaction energy is that of a lower form of the product, to which no way was calculated."]}}, "log10_rate_of_the_fastest_reaction_per_site_per_second": {"r²SCAN+rVV10": [4.2, 4.1, 4.1], "rev-vdW-DF2": [4.2, 4.1, 4.1], "optB88-vdW": [4.2, 4.1, 4.1], "spread": [0.0, 0.0, 0.0]}, "other_reactions": [{"equation": "MoF₆ → MoF₄* + F* + F*, in which further bonds part too", "doubts": ["Some of these results are doubtful; see the notes after them."], "r²SCAN+rVV10": {"top_eV": -3.38, "reaction_energy_eV": -6.08}, "notes_on_the_results": {"doubts": ["Bonds other than its own changed too, and the energies include that.", "Its reaction energy is that of a lower form of the product, to which no way was calculated."]}}]}, "fluorinated Si₃N₄": {"cell": "1.16 nm², 95 atoms before the gas, 1×1 k-points and 570 eV", "whole_molecule": {"held_by": "1 bond between its F and the face's Si, 1 bond between its Mo and the face's N and 1 hydrogen bond between its F and the face's H", "shortest_distances_Å": {"its F to the face's Si": 1.85, "its Mo to the face's N": 2.26, "its F to the face's H": 1.98}, "its_most_stretched_bond": "Mo–F, by 17%", "bader_charge_of_the_bound_molecule_e": -0.44, "binding_energy_eV": {"r²SCAN+rVV10": -0.63, "rev-vdW-DF2": -0.32, "optB88-vdW": -0.48, "HSE06-D3(BJ)": -0.4, "spread": "0.31 eV (49%)"}, "vibrations": "calculated", "desorption": {"log10_rate_constant_per_second": {"r²SCAN+rVV10": [12.7, "at once", "at once"], "rev-vdW-DF2": ["at once", "at once", "at once"], "optB88-vdW": ["at once", "at once", "at once"], "HSE06-D3(BJ)": ["at once", "at once", "at once"]}}}, "fastest_reaction_by_r²SCAN+rVV10_at_400_C": {"equation": "N–H* + MoF₆ → N–MoF₅* + HF", "sort": "exchange of its F with the face's N–H", "lengths_at_its_top_Å": {"N–H, parting": 1.33, "H–F, forming": 1.1, "Mo–N, forming": 2.08}, "barrier_eV": {"r²SCAN+rVV10": 1.04, "rev-vdW-DF2": 0.92, "optB88-vdW": 0.97, "HSE06-D3(BJ)": 0.86, "spread": "0.18 eV (17%)"}, "top_eV": {"r²SCAN+rVV10": 0.41, "rev-vdW-DF2": 0.61, "optB88-vdW": 0.5, "HSE06-D3(BJ)": 0.46, "spread": "0.20 eV (49%)"}, "reaction_energy_with_the_by_product_in_the_gas_eV": {"r²SCAN+rVV10": 0.04, "rev-vdW-DF2": 0.08, "optB88-vdW": -0.03, "HSE06-D3(BJ)": -0.22, "spread": "0.30 eV"}, "desorption_barrier_of_the_by_product_eV": {"r²SCAN+rVV10": 0.43, "rev-vdW-DF2": 0.37, "optB88-vdW": 0.41, "HSE06-D3(BJ)": 0.4, "spread": "0.06 eV (14%)"}, "vibrations": "calculated and estimated", "log10_prefactor_per_second_at_400_C": 13.5}, "log10_rate_of_the_fastest_reaction_per_site_per_second": {"r²SCAN+rVV10": [-2.0, -3.1, -2.5], "rev-vdW-DF2": [-4.3, -4.6, -3.8], "optB88-vdW": [-2.3, -3.8, -3.1], "HSE06-D3(BJ)": [-2.1, -3.5, -2.9], "spread": [2.3, 1.5, 1.3]}, "other_reactions": [{"equation": "MoF₆ → MoF₅* + F*, opening one of the face's Si–N bonds", "doubts": ["Some of these results are doubtful; see the notes after them."], "r²SCAN+rVV10": {"reaction_energy_eV": -1.17}, "notes_on_the_results": {"doubts": ["No barrier was found.", "At 400 °C its product mostly falls back.", "Its path starts from a shallow minimum 0.35 eV above the bound molecule in r²SCAN+rVV10, so a molecule that has settled needs at least that much."]}}]}}, "co_reactant_on_the_clean_surface": {"Mo(110)": {"cell": "1.12 nm², 64 atoms before the gas, 3×3 k-points and 510 eV", "whole_molecule": {"held_by": "2 bonds between its H and the face's Mo", "shortest_distances_Å": {"its H to the face's Mo": 1.88}, "its_most_stretched_bond": "H–H, by 17%", "bader_charge_of_the_bound_molecule_e": -0.17, "binding_energy_eV": {"r²SCAN+rVV10": -0.5, "rev-vdW-DF2": -0.4, "optB88-vdW": -0.35, "spread": "0.15 eV (30%)"}, "vibrations": "calculated", "desorption": {"log10_prefactor_per_second_at_400_C": 14.4, "log10_rate_constant_per_second": {"r²SCAN+rVV10": [10.2, 11.2, 11.7], "rev-vdW-DF2": [11.1, 11.9, 12.3], "optB88-vdW": [11.6, 12.3, 12.6], "spread": [1.4, 1.1, 0.9]}}}, "fastest_reaction_by_r²SCAN+rVV10_at_400_C": {"equation": "H₂ → H* + H*", "doubts": ["Some of these results are doubtful; see the notes after them."], "sort": "scission of its H–H bond", "lengths_at_its_top_Å": {"H–H, parting": 1.06}, "bader_charge_of_the_gas's_atoms_at_its_end_e": -0.98, "barrier_eV": {"r²SCAN+rVV10": 0.05, "rev-vdW-DF2": 0.07, "optB88-vdW": 0.08, "spread": "0.03 eV"}, "top_eV": {"r²SCAN+rVV10": -0.45, "rev-vdW-DF2": -0.34, "optB88-vdW": -0.27, "spread": "0.18 eV (40%)"}, "reaction_energy_eV": {"r²SCAN+rVV10": -1.62, "rev-vdW-DF2": -1.41, "optB88-vdW": -1.33, "spread": "0.29 eV (18%)"}, "vibrations": "calculated", "log10_prefactor_per_second_at_400_C": 13.0, "notes_on_the_results": {"doubts": ["By r²SCAN+rVV10 at 400 °C its H could return within a second, so its rate holds only if that H is carried off."]}}, "log10_rate_of_the_fastest_reaction_per_site_per_second": {"r²SCAN+rVV10": [6.2, 6.2, 6.1], "rev-vdW-DF2": [6.2, 6.1, 6.0], "optB88-vdW": [6.2, 6.0, 5.9], "spread": [0.0, 0.2, 0.2]}}}, "comparison": {"about": "These are calculated steps on ideal slabs, and no forecast of whether or where a film grows, even where the methods agree. A rule that we built on such steps called 22 of 50 published cases of selective deposition rightly (44%), where always saying “no selectivity” gets 25. What follows comes from the same states as the rates above. The precursor's uptake is how often an empty site gains it for at least a second. Where the bound molecule stays that long, every collision is assumed to count, less any that a calculated saddle before that state turns back. Otherwise it's the collisions times the chance of its likeliest reaction that leaves its central atom there. It has a range where a product can fall back or carry that atom off, or where the whole molecule, if it ignored its neighbours, would fill most sites but leaves within a second, as the further step that uses that state up takes a second or no time. Where r²SCAN+rVV10 has a by-product leave within that second, its calculated exit is the further step, and gives no range.", "log10_of_the_precursor's_uptake_on_Mo(110)_over_that_on_fluorinated Si₃N₄": {"r²SCAN+rVV10": ["0.0 to 6.2", "0.0 to 7.3", "0.0 to 6.7"], "rev-vdW-DF2": ["0.0 to 8.5", "0.0 to 8.8", "0.0 to 7.9"], "optB88-vdW": ["0.0 to 6.5", "0.0 to 7.9", "0.0 to 7.2"], "spread": [2.3, 1.5, 1.2]}, "at_400_C": "By r²SCAN+rVV10, on Mo(110) the precursor binds by 3.4 eV and stays, and is assumed to be taken up at every collision, which is an upper limit, as any barrier on its way in is left out. On fluorinated Si₃N₄ the precursor is taken up by reacting (N–H* + MoF₆ → N–MoF₅* + HF), at about 10^-3 s⁻¹, or at about 10^4 s⁻¹ if the product of another path (MoF₆ → MoF₅* + F*, opening one of the face's Si–N bonds), which can fall back, is used up at once. Its calculated uptake is left undecided between the two by all 3 methods."}}